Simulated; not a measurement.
{"molecule": "MgClBr", "what": "The cross section and rate for the ionisation of bromochloromagnesium by electrons, with its polarisability, in the gas", "formula": "BrClMg", "about": "Each species is calculated as one molecule in vacuum, in its lowest form found. Molecules are chosen to fill series, and some have never been made.", "series": ["The ions of MClBr, in the gas", "The ions of MgBrX, in the gas", "The ions of MgClX, in the gas", "The ions of MgCl₂₋ₙBrₙ, in the gas"], "method": {"structure": "The lowest form found of the neutral, a singlet, from starts that the learned potential OrbMol-v2 proposed. It was relaxed in ωB97X-D3(BJ), in PySCF.", "cross_section": "The binary-encounter-Bethe (BEB) model of Kim and Rudd (Phys. Rev. A 50, 3954), a formula with no fitted constant, on the binding and kinetic energies of Hartree–Fock orbitals from PySCF 2.15.1. Those are in def2-TZVP. The level with the largest share (94%) of the orbital that ωB97X-D3(BJ)'s ion lacks is moved to ωB97M-V's vertical ionisation energy, as is any that lies above that, and the others keep Hartree–Fock's energies, which are often too deep. The rates depend strongly on those levels, so they're rougher than the peak. It's the total over all the ions that a collision gives, but leaves out excitation followed by autoionisation. Orbitals of like energies are listed together. Atoms beyond Ne have that basis uncontracted, and SBKJC core potentials, after Huo and Kim (Chem. Phys. Lett. 319, 576). Ionisation from those cores is left out.", "on_G₀W₀'s_levels": "The same sum, on ωB97X-D3(BJ)'s orbitals in that basis, with their binding energies from PySCF's G₀W₀ (density-fitted, by analytic continuation), and with no level moved. Each estimates a band of the photoelectron spectrum, without spin–orbit coupling, though beyond about 20 eV a real band often breaks up into satellites. Levels that DFT puts deeper than 40 eV only keep DFT's energies, and are marked so. A level's make-up is Löwdin's, in the free atoms' orbitals.", "dipole_and_polarisability": "ωB97M-V without its VV10 term, in PySCF, with all electrons in x2c-TZVPPall and diffuse functions. The polarisability is the electronic part alone, from the dipole in small static fields."}, "checks_against_measurements": ["On 13 measured peak cross sections of main-group molecules (etchants, CO2 and halides of Si, Ga, Ge and Sn), BEB on Hartree–Fock's levels is off by a mean of 1.54 Å² (20.6%), and it misses the limits that were set beforehand (20% in values, 50% in their differences, and 85% of those with the right sign). Its mean signed error is -9.8%, and its largest is 3.71 Å². Its differences between related molecules are 38% off, and 10 of the 11 that are clearly not zero have the right sign. On those 13, BEB on G₀W₀'s levels is off by 22.7%, and misses the limits too. On 7 more (alcohols, oxides of nitrogen and C2H2), which are too few to judge, the two are off by 12.5% and 20.6%, or 16.1% and 19.5% with a rough value for SiMe4.", "The rates, and the cross sections away from the peak, aren't checked.", "On 240 measured photoelectron bands up to 20 eV, of 50 small closed-shell molecules with no metal (matched in order), G₀W₀ is off by a mean of 0.24 eV (1.6%) and at most 1.0 eV, which passes the limit of 3% that was set beforehand. On 58 measured first bands of closed shells, many with heavy atoms, G₀W₀ is off by a mean of 0.15 eV (1.3%) and at most 0.5 eV, which passes the limit of 3% that was set beforehand. Radicals' aren't checked.", "On 16 measured polarisabilities (of hydrides, halides, three metallocenes and OsO4), ωB97M-V is off by a mean of 0.31 Å³ (3.6%), which passes the limit of 6% that was set beforehand, as do its trends. It had no case like this one, so this counts as unchecked."], "vertical_ionisation_energy_eV": {"ωB97M-V": 10.9, "PBE0-D3(BJ)": 10.61, "r²SCAN-D4": 10.41, "B2GP-PLYP-D3(BJ)": 10.92, "CCSD(T)": 10.96}, "Hartree–Fock_orbitals_[binding_eV,kinetic_eV,electrons]": [[11.4, 16.8, 4, "moved to the ionisation energy"], [12.3, 21.6, 4], [12.4, 17.7, 2], [13.6, 19.8, 2], [27.4, 13.0, 2], [28.6, 14.3, 2]], "BEB_cross_section_Å²": {"12 eV": 0.327, "15 eV": 2.1, "20 eV": 4.84, "30 eV": 7.83, "50 eV": 9.77, "70 eV": 9.83, "100 eV": 9.13, "200 eV": 6.77, "500 eV": 3.76, "1000 eV": 2.23}, "its_peak": {"eV": 60, "Å²": 9.9}, "BEB_rate_coefficient_for_Maxwellian_electrons_m³_per_s": {"kT = 2 eV": {"value": 2.8e-16, "with_the_methods'_highest_and_lowest_ionisation_energies": [2.7e-16, 3.4e-16]}, "kT = 3 eV": {"value": 2.5e-15, "with_the_methods'_highest_and_lowest_ionisation_energies": [2.5e-15, 2.9e-15]}, "kT = 5 eV": {"value": 1.6e-14, "with_the_methods'_highest_and_lowest_ionisation_energies": [1.6e-14, 1.8e-14]}, "kT = 10 eV": {"value": 8e-14, "with_the_methods'_highest_and_lowest_ionisation_energies": [7.9e-14, 8.5e-14]}}, "on_G₀W₀'s_levels": {"G₀W₀_levels_[binding_eV,kinetic_eV,electrons,make-up]": [[11.0, 17.0, 4, "98% Br 4p"], [11.9, 21.6, 4, "98% Cl 3p"], [12.1, 18.5, 2, "72% Br 4p, 24% Cl 3p"], [13.1, 19.0, 2, "68% Cl 3p"], [23.6, 13.3, 2, "95% Br 4s"], [24.4, 14.4, 2, "93% Cl 3s"]], "BEB_cross_section_Å²": {"12 eV": 0.306, "15 eV": 2.29, "20 eV": 5.1, "30 eV": 8.31, "50 eV": 10.3, "70 eV": 10.3, "100 eV": 9.59, "200 eV": 7.08, "500 eV": 3.92, "1000 eV": 2.32}, "its_peak": {"eV": 60, "Å²": 10.4}, "BEB_rate_coefficient_for_Maxwellian_electrons_m³_per_s": {"kT = 2 eV": 3e-16, "kT = 3 eV": 2.7e-15, "kT = 5 eV": 1.7e-14, "kT = 10 eV": 8.5e-14}, "agreement": "Its first level, at 11.03 eV, is within 1% of ωB97M-V's vertical ionisation energy without its spin–orbit shift. Its peak is 5% above that on Hartree–Fock's levels, and its rate at kT = 3 eV is 7% above theirs."}, "in_ωB97M-V": {"dipole_moment_D": 0.16, "mean_polarisability_Å³": 8.63}, "atoms_in_ωB97X-D3(BJ)_Å": "Mg 0.000 0.000 0.000; Cl 2.012 -0.214 0.780; Br -2.141 0.228 -0.840", "run_times": ["ωB97X-D3(BJ) relaxations of a neutral species, with its vibrations, and its single points in four functionals and with spin–orbit coupling, and its ions at that structure, its Hartree–Fock orbitals and its dipole in small fields, in PySCF (3 atoms): 134 s on 4 vCPUs (AMD EPYC).", "ωB97X-D3(BJ) single points of a neutral and its cation, with the neutral's Hartree–Fock orbitals and G0W0 levels, in PySCF (3 atoms): 33 s on 4 vCPUs (Intel Xeon)."]}